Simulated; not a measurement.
{"formula": "ZnMoN2", "space_group": "P6_3mc", "property": "Seebeck coefficient against doping and temperature", "of": {"carriers": "electrons"}, "method": {"name": "Boltzmann equation at a constant relaxation time, on HSE06's bands with spin–orbit coupling, as our own script fitted them to its levels and r²SCAN's", "program": "The DFT code and BoltzTraP2 26.3.1", "known_error": "In our tests on five undoped semimetals at 300 K, it had the wrong sign in two, and missed the measured coefficients by 8 to 79 μV/K, while it gave another, Fe₂VAl, a false gap of about 1 eV. In later tests with the DFT code on ScAs and WSi₂, whose bands overlap by over 1 eV, it had the right signs, and missed their small coefficients by up to 7 μV/K. In our tests on 16 doped crystals with gaps under 1 eV in r²SCAN, it missed 66 measured coefficients by 20 μV/K in the median, and nine in ten by under 70. Our checks add no k-points between the lines that a note describes, so a value can occasionally be off by several times what they show, above all where many bands cross near an edge, as in a supercell."}, "notes": ["Each mass is that of one parabolic band with as many electrons and the same conductivity or Seebeck coefficient. Those are of the electrons alone, and count the undoped crystal's own among them.", "The values without an axis are for grains of all orientations side by side.", "While one sign of carrier conducts, the coefficient depends on how the relaxation time changes with energy, and not on its length. The second set of values has scattering in proportion to the density of states, which in doped crystals missed measurements by more, nearly always falling short, and sometimes had the wrong sign.", "The highest power factor is sought among the dopings of 10¹⁷ to 10²¹ per cm³ that give the coefficient the carriers' own sign, and leave the Fermi level within 0.5 eV of the gap.", "Doping only moves the Fermi level in the static crystal's bands, which is crude at 10²¹ per cm³. Phonon drag and polarons are left out, and whether the crystal can be so doped or so heated isn't calculated."], "caution": "Some of these results are doubtful; see the notes after them.", "values": {"net_doping_per_cm3": [1e+18, 1e+19, 1e+20, 1e+21], "seebeck_coefficient_microvolt_per_K": {"300 K": [-532, -336, -161, -48], "600 K": [-539, -436, -246, -93], "900 K": [-172, -406, -299, -129]}, "seebeck_coefficient_with_scattering_by_density_of_states_microvolt_per_K": {"300 K": [-456, -264, -108, -22], "600 K": [-284, -365, -185, -51], "900 K": [175, -166, -233, -80]}, "seebeck_coefficient_by_axis_microvolt_per_K": {"a": {"300 K": [-532, -337, -161, -47], "600 K": [-516, -435, -245, -90], "900 K": [-106, -383, -297, -127]}, "c": {"300 K": [-531, -336, -161, -50], "600 K": [-563, -437, -247, -95], "900 K": [-250, -428, -301, -130]}}, "conductivity_over_relaxation_time_1e18_per_ohm_m_s": {"300 K": [0.064, 0.64, 6.3, 56], "600 K": [0.072, 0.61, 6.0, 55], "900 K": [0.38, 0.7, 5.8, 53]}, "conductivity_over_relaxation_time_by_axis_1e18_per_ohm_m_s": {"a": {"300 K": [0.047, 0.47, 4.6, 41], "600 K": [0.053, 0.45, 4.4, 40], "900 K": [0.31, 0.52, 4.2, 38]}, "c": {"300 K": [0.099, 0.99, 9.7, 87], "600 K": [0.11, 0.94, 9.3, 85], "900 K": [0.53, 1.1, 8.9, 83]}}, "undoped_seebeck_coefficient_microvolt_per_K": {"300 K": null, "600 K": -133, "900 K": -112}, "undoped_seebeck_coefficient_with_scattering_by_density_of_states_microvolt_per_K": {"300 K": 433, "600 K": 277, "900 K": 210}, "undoped_seebeck_coefficient_by_axis_microvolt_per_K": {"a": {"300 K": -50, "600 K": -49, "900 K": -44}, "c": {"300 K": null, "600 K": -236, "900 K": -195}}, "undoped_conductivity_over_relaxation_time_1e18_per_ohm_m_s": {"300 K": 6.8e-05, "600 K": 0.036, "900 K": 0.37}, "undoped_conductivity_over_relaxation_time_by_axis_1e18_per_ohm_m_s": {"a": {"300 K": 5.6e-05, "600 K": 0.029, "900 K": 0.31}, "c": {"300 K": 9.2e-05, "600 K": 0.048, "900 K": 0.5}}, "undoped_carriers_of_each_sign_per_cm3": {"300 K": 590000000000000.0, "600 K": 3.2e+17, "900 K": 3.5e+18}, "fermi_level_above_the_conduction_band_bottom_eV": {"300 K": [-0.09, -0.03, 0.05, 0.24], "600 K": [-0.24, -0.12, 0.01, 0.22], "900 K": [-0.31, -0.23, -0.05, 0.2]}, "conductivity_mass_in_electron_masses": {"300 K": [0.44, 0.44, 0.45, 0.5], "600 K": [0.46, 0.46, 0.47, 0.51], "900 K": [0.49, 0.49, 0.49, 0.53]}, "seebeck_mass_in_electron_masses": {"300 K": [1.3, 1.4, 1.5, 1.6], "600 K": [1.5, 1.5, 1.5, 1.6], "900 K": [1.6, 1.6, 1.6, 1.6]}, "highest_power_factor_over_relaxation_time_1e10_W_per_m_K2_s": {"300 K": 17, "600 K": 49, "900 K": 88}, "doping_at_that_power_factor_per_cm3": {"300 K": 2e+20, "600 K": 5e+20, "900 K": 9e+20}, "seebeck_coefficient_at_that_power_factor_microvolt_per_K": {"300 K": -122, "600 K": -128, "900 K": -138}, "gap_of_these_bands_eV": 0.53}, "structure": {"cell": {"a": 2.915, "c": 11.409}, "sites": [["Zn", "2b", "1/3", "2/3", 0], ["Mo", "2b", "1/3", "2/3", 0.2294], ["N", "2b", "1/3", "2/3", 0.6125], ["N", "2b", "1/3", "2/3", 0.8355]], "relaxed_in": "r²SCAN", "starting_structure": "a calculated one from the Materials Project"}, "ground_state": {"method": "r²SCAN", "program": "dft", "energy_above_hull_meV_per_atom": 8, "magnetic_order": "none"}, "notes_on_the_results": {"notes": ["The bands are r²SCAN's, corrected by a fit to HSE06's own levels at 47 k-points. Near the edges the fit misses a point that is left out of it by about 1 meV, on average.", "The bands have a gap of 0.53 eV, against a gap of 0.06 eV in r²SCAN with spin–orbit coupling.", "Within 0.3 eV of their bottom, the conduction bands have minima at a point near k = (0.16, 0.16, 0) (6 valleys, with one spin) and at a point near k = (0.16, 0.16, 0) (6 valleys, with one spin, 0.03 eV higher). Here k is in the reciprocal axes of the conventional cell. Valleys with a barrier of under 15 meV between them count as one. Where the coupling parts the spins, a valley that is named for a point may lie beside it. Where two bands cross, the interpolation can make the crossing look like a valley.", "The sums count the calculated bands' states within 1.2 eV of the band edges, with BoltzTraP2's limit on the Fermi function's argument (fd._FD_XMAX) set to 60. For the second set, our script finds the mean squared velocity at each energy in bins of 0.005 meV, on up to eight randomly shifted k-meshes.", "BoltzTraP2 interpolated the bands from 489 k-points that symmetry leaves distinct, and misses further points near the edges by about 1 meV. The crystal's lattice planes lie up to 11.4 Å apart, so each k-point near a band edge was put on a line of 16 across the zone, at right angles to those planes. As a check, the sums were repeated with lines of half as many, and with a Fourier series that is smoother from one line to the next, each time with other random shifts. That changes the given tables of Seebeck coefficients and conductivities by 5% or less, with a coefficient's size taken as at least 86 μV/K and at most 500. Any that it changes by over 5%, or doesn't give, is null, as is an axis's coefficient wherever its conductivity is. So is any mass or power factor that rests on one, or itself changes by over 10%, or whose best doping isn't settled.", "The undoped crystal's own electrons and holes change the coefficient by 10 μV/K or more up to 10¹⁸ per cm³ at 600 K and up to 10¹⁹ at 900 K, and the second set's often at heavier doping and lower temperature too. Those values hang on the gap, and on giving electrons and holes the same relaxation time.", "The undoped values hang on the gap, and the coefficient above all on the assumption that electrons and holes have the same relaxation time. At 600 and 900 K the two sets disagree even in its sign, so the bands alone don't settle it. At 300 K they hold only for a perfect crystal, since a real one's defects can outnumber so few carriers.", "The remaining notes are on the crystal's structure and ground state.", "In r²SCAN, a gap as narrow as this crystal's is often half the real one, or less."]}, "run_times": {"this_property": ["r²SCAN+SOC single point with band energies, 5 runs (8 atoms, 300 k-points): from 10 s (bands at 36 k-points) to 37 s (bands at 167 k-points) on 16 vCPUs, summing to 1.9 min.", "r²SCAN+SOC single point with band energies, 2 runs (8 atoms, 300 k-points): 16 s (bands at 16 k-points) and 18 s (bands at 7 k-points) on 4 vCPUs (AMD EPYC).", "Gaussian-process model of a hybrid's correction to the bands, 3 runs: 1 s each on 4 vCPUs (AMD EPYC), summing to 3 s.", "HSE06+SOC single point with band energies, 2 runs (8 atoms, 98 k-points, light settings): 68 s (bands at 18 k-points) and 79 s (bands at 13 k-points) on 16 vCPUs (AMD EPYC).", "BoltzTraP2, band interpolation and Boltzmann transport, 3 runs (8 atoms, 8 bands): from 17 s (361 irreducible k-points) to 26 s (489 irreducible k-points) on 4 vCPUs, summing to 61 s.", "BoltzTraP2, band interpolation and search for valleys (8 atoms, 8 bands, 161 irreducible k-points): 6 s on 4 vCPUs (AMD EPYC).", "Together these used 76 vCPU-minutes."]}}